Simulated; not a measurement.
{"material": "amorphous SiO₂/largely crystalline HfO₂ with an oxide layer of 75% Al and 25% Zr", "family": "dipole layers between amorphous silica and largely crystalline hafnia", "design": {"dopant": "Al", "codopant": "Zr", "share": 25}, "added_cations_1e14_per_cm2": {"Al": 5.44, "Zr": 1.81}, "method": "Learned potentials made this structure. NEP89 quenched the two films, and PET-MAD relaxed them, and then, with every mass set to 25 u, melted the middle of the stack at 5000 K, held it at 3200 K for 4.5 ps, cooled it to 1400 K in 9 ps and then to 100 K, and relaxed it. r²SCAN at 500 eV (PAW, Γ point, dipole correction) then relaxed it for up to 12 steps, towards 0.12 eV/Å. Atoms tagged 0 stayed where the potentials put them, and those tagged 2 moved as one body. The undoped stacks' and crystalline oxides' values were calculated beforehand in the DFT code, with the same PAW files. A threshold shift is the vacuum step of a blank, which is the same stack with a layer of HfO₂, less this stack's.", "check_against_measurements": "This method missed its check: for six elements, differences between mean shifts were 0.32 V off, where 0.25 was allowed and predicting no change gives 0.44. That supports a large change's direction, and not its size. The other quantities are unchecked. Measured with Al alone, in other stacks: +40 mV for each 10¹⁴/cm² (Suarez-Segovia et al., IEEE Electron Device Letters), and +0.12 V for 0.56 nm of its oxide (Zheng et al., IEEE Transactions on Electron Devices, 2022). No measured shift was compared for Zr.", "limits": "There is no silicon channel, gate metal or fixed charge, and the layer was put at the interface by hand. The potentials have no explicit long-range electrostatics. PET-MAD's energies favour large dipoles more than r²SCAN's do, so it probably exaggerates differences between layers. The slab's free faces can set its gap. The melt's height is fixed by an assumed volume for each oxide, which the added thickness mostly repeats.", "note": "This is one small glass. Its step scatters from glass to glass by 0.6 to 1.2 V, depending on the layer, so only the mean of many is a prediction. A state's shares are as the DFT code divides it among the atoms, and another division would give other shares.", "zero_of_the_shifts": "The blank only adds HfO₂ to HfO₂, which should shift nothing, yet its vacuum step lies 0.26 ± 0.05 V from that of the stack with no layer, for an unknown cause. So the zero of these shifts is unsure by about that much, and those from the blank were mostly more negative than the measured ones.", "threshold_shift_of_all_cells_V": {"mean": 0.137, "standard_error": 0.077, "cells": 126, "mean_from_the_stack_with_no_layer": 0.397}, "r2SCAN": {"vacuum_step_hafnia_less_silica_eV": -1.632, "slab_gap_eV": 4.259, "highest_filled_state_shares": {"O": 0.95, "Si": 0.01, "Hf": 0.03, "Al": 0.02, "Zr": 0.0}, "lowest_empty_state_shares": {"O": 0.34, "Si": 0.02, "Hf": 0.05, "Al": 0.03, "Zr": 0.55}, "threshold_shift_V": 0.657, "largest_force_left_eV_per_angstrom": 0.036, "dopants": {"Al": {"effective_coordination_number": 3.87, "oxygen_bond_angstrom": 1.78, "share_of_its_oxygens_on_Si": 0.5, "share_of_its_oxygens_on_Hf": 0.4}, "Zr": {"effective_coordination_number": 4.32, "oxygen_bond_angstrom": 2.034, "share_of_its_oxygens_on_Si": 0.45, "share_of_its_oxygens_on_Hf": 0.45}}, "Si_O_Si_bridges": 42, "oxygens_on_one_Si": 12, "O_O_bonds": 0}, "structure_from_the_learned_potentials": {"cell_angstrom": [10.5, 10.5, 29.0], "elements": "O O O O O O Si O Si Si Si O O O O O Si Si Si O O O O O O Si Si Si O O O Si O O O O Si O O O O Si O O O O Si Si O O Si Si O O Si O O O O O Si Si Si Si O O O Si O O O Si O O Hf O O Hf O Hf O O O Hf O Hf O O O O Hf O Hf Hf Hf Hf O O O O O O Hf O O O Hf O Hf O O O O Hf O O Hf Hf O O O Hf O O Hf O Hf O O O Hf Hf O O O Hf Hf O O O O Hf O O O O Al O Al O Al O O O O Zr Al O Al Zr Al O O O O", "tags": "101110011011010001010010011000100001011110010000100011110011111001010101211122122221221112212111211211222111121122221212211221122111221221112221111111111111111111111", "positions_angstrom": [[8.078, 2.393, 10.257], [5.072, 6.774, 6.608], [4.531, 7.108, 10.015], [9.675, 5.09, 9.988], [10.204, 5.352, 14.629], [7.881, 7.636, 6.271], [1.552, 8.604, 6.613], [3.173, 9.42, 12.353], [3.29, 5.977, 9.795], [4.148, 9.952, 6.446], [7.497, 9.877, 11.139], [6.478, 8.618, 11.049], [2.979, 3.093, 6.515], [4.489, 4.689, 13.491], [3.766, 5.393, 8.338], [9.77, 1.144, 8.702], [4.413, 2.364, 6.747], [5.342, 0.785, 14.431], [8.202, 1.289, 9.106], [3.539, 4.862, 10.959], [1.189, 4.68, 8.097], [5.832, 3.13, 6.439], [1.767, 1.187, 12.619], [2.469, 7.542, 7.478], [9.342, 5.638, 5.55], [1.165, 4.764, 14.398], [3.188, 0.528, 12.118], [9.357, 4.074, 5.996], [6.7, 7.83, 8.462], [0.802, 9.751, 7.477], [0.799, 8.33, 12.273], [0.252, 5.694, 8.958], [4.373, 0.968, 5.898], [9.897, 6.681, 7.958], [2.63, 5.498, 6.015], [7.154, 6.2, 10.357], [3.447, 0.871, 8.9], [8.77, 2.233, 12.946], [0.515, 9.781, 10.055], [6.481, 3.308, 12.066], [8.76, 5.765, 12.368], [7.42, 2.819, 6.718], [1.883, 1.278, 8.716], [3.537, 6.51, 17.983], [0.444, 3.66, 5.908], [4.423, 2.023, 8.335], [1.805, 4.212, 6.64], [0.62, 0.262, 8.716], [6.911, 0.687, 11.89], [3.784, 10.035, 8.038], [9.432, 7.019, 6.417], [6.34, 7.835, 6.885], [4.351, 1.058, 13.166], [9.491, 7.549, 10.488], [6.148, 7.421, 9.955], [1.819, 4.647, 12.942], [8.34, 2.939, 5.31], [7.462, 1.465, 7.652], [1.651, 6.355, 9.793], [3.616, 0.738, 10.541], [3.312, 5.225, 12.52], [8.718, 6.132, 10.84], [2.3, 8.188, 12.898], [3.541, 6.37, 7.063], [8.438, 3.956, 7.394], [7.706, 10.338, 9.599], [2.795, 9.296, 5.74], [7.578, 2.192, 11.792], [5.598, 9.187, 6.32], [8.976, 9.622, 11.816], [0.24, 7.899, 5.874], [10.246, 8.824, 11.134], [7.714, 3.129, 21.671], [1.016, 8.11, 19.338], [2.22, 6.497, 19.577], [8.995, 6.552, 18.162], [7.713, 10.13, 21.672], [3.875, 1.376, 22.169], [8.81, 4.853, 20.084], [1.209, 6.625, 23.264], [7.757, 1.378, 23.629], [10.241, 6.627, 21.87], [10.24, 3.126, 21.872], [7.399, 3.113, 19.593], [2.504, 4.875, 23.64], [1.21, 3.125, 23.264], [3.506, 8.434, 19.898], [4.432, 0.782, 15.821], [8.849, 1.396, 19.992], [7.757, 4.877, 23.627], [6.464, 3.124, 23.258], [5.921, 3.169, 17.979], [9.127, 4.876, 22.156], [2.18, 3.024, 19.593], [4.908, 4.882, 18.457], [7.278, 10.079, 19.576], [0.063, 1.375, 23.684], [8.78, 3.19, 18.093], [6.3, 8.285, 19.644], [5.317, 1.374, 23.69], [2.287, 5.399, 15.442], [8.785, 8.412, 20.003], [1.21, 10.124, 23.264], [0.063, 4.876, 23.686], [2.463, 6.628, 21.683], [6.312, 4.833, 19.926], [10.03, 4.797, 18.489], [1.01, 1.392, 19.808], [4.837, 1.453, 18.266], [10.24, 10.125, 21.873], [1.016, 4.784, 19.928], [5.62, 10.143, 18.152], [4.988, 10.125, 21.877], [6.464, 6.624, 23.258], [2.504, 1.378, 23.641], [5.316, 8.374, 23.689], [4.911, 8.165, 18.02], [9.127, 1.376, 22.157], [3.706, 1.587, 20.015], [2.462, 3.13, 21.681], [7.714, 6.629, 21.671], [7.481, 6.603, 19.574], [2.985, 8.928, 17.193], [2.505, 8.377, 23.638], [3.876, 8.375, 22.167], [6.117, 6.416, 18.01], [9.86, 8.536, 18.166], [5.317, 4.875, 23.689], [7.756, 8.376, 23.626], [0.577, 10.2, 18.075], [2.135, 10.044, 19.409], [9.982, 1.394, 18.33], [0.062, 8.374, 23.686], [4.988, 3.125, 21.877], [5.343, 8.098, 16.127], [6.464, 10.124, 23.259], [9.128, 8.375, 22.156], [0.794, 3.103, 17.865], [2.917, 0.789, 17.919], [8.567, 10.195, 18.008], [4.988, 6.624, 21.875], [3.875, 4.875, 22.168], [2.462, 10.131, 21.682], [3.606, 4.846, 20.035], [6.316, 1.399, 19.765], [2.221, 8.162, 14.512], [2.916, 10.499, 16.335], [6.283, 9.982, 14.35], [6.519, 8.372, 14.936], [1.29, 3.267, 15.149], [8.545, 5.796, 14.066], [3.313, 3.573, 17.764], [1.526, 0.407, 15.389], [6.29, 2.168, 14.553], [1.199, 5.674, 17.619], [0.556, 1.536, 14.252], [8.109, 2.585, 14.573], [3.123, 6.839, 12.534], [5.983, 3.83, 13.612], [1.963, 7.344, 16.284], [1.92, 4.107, 16.773], [0.164, 7.968, 16.467], [9.386, 1.806, 15.466], [7.527, 4.318, 14.477], [7.704, 7.232, 14.57]]}, "structure_after_r2SCAN": {"cell_angstrom": [10.5, 10.5, 29.0], "elements": "O O O O O O Si O Si Si Si O O O O O Si Si Si O O O O O O Si Si Si O O O Si O O O O Si O O O O Si O O O O Si Si O O Si Si O O Si O O O O O Si Si Si Si O O O Si O O O Si O O Hf O O Hf O Hf O O O Hf O Hf O O O O Hf O Hf Hf Hf Hf O O O O O O Hf O O O Hf O Hf O O O O Hf O O Hf Hf O O O Hf O O Hf O Hf O O O Hf Hf O O O Hf Hf O O O O Hf O O O O Al O Al O Al O O O O Zr Al O Al Zr Al O O O O", "tags": "101110011011010001010010011000100001011110010000100011110011111001010101211122122221221112212111211211222111121122221212211221122111221221112221111111111111111111111", "positions_angstrom": [[8.076, 2.338, 10.325], [5.072, 6.774, 6.608], [4.484, 7.138, 9.988], [9.665, 5.109, 9.997], [9.923, 5.52, 14.46], [7.881, 7.636, 6.271], [1.552, 8.604, 6.613], [2.951, 9.503, 12.408], [3.258, 6.003, 9.772], [4.148, 9.952, 6.446], [7.45, 9.851, 11.107], [6.476, 8.562, 11.032], [2.979, 3.093, 6.515], [4.264, 4.661, 13.471], [3.766, 5.393, 8.338], [9.77, 1.144, 8.702], [4.413, 2.364, 6.747], [4.976, 0.835, 14.393], [8.202, 1.289, 9.106], [3.47, 4.888, 10.933], [1.189, 4.68, 8.097], [5.832, 3.13, 6.439], [1.512, 1.264, 12.431], [2.469, 7.542, 7.478], [9.342, 5.638, 5.55], [0.824, 4.812, 14.165], [2.975, 0.588, 12.057], [9.357, 4.074, 5.996], [6.7, 7.83, 8.462], [0.802, 9.751, 7.477], [0.688, 8.211, 12.122], [0.252, 5.694, 8.958], [4.373, 0.968, 5.898], [9.897, 6.681, 7.958], [2.63, 5.498, 6.015], [7.058, 6.114, 10.238], [3.447, 0.871, 8.9], [8.579, 2.16, 13.072], [0.473, 9.761, 10.025], [6.352, 3.246, 12.074], [8.522, 5.77, 12.297], [7.42, 2.819, 6.718], [1.883, 1.278, 8.716], [2.809, 6.548, 17.729], [0.444, 3.66, 5.908], [4.423, 2.023, 8.335], [1.805, 4.212, 6.64], [0.62, 0.262, 8.716], [6.814, 0.626, 11.88], [3.784, 10.035, 8.038], [9.432, 7.019, 6.417], [6.34, 7.835, 6.885], [4.099, 1.208, 13.075], [9.304, 7.576, 10.419], [6.105, 7.394, 9.921], [1.603, 4.766, 12.769], [8.34, 2.939, 5.31], [7.462, 1.465, 7.652], [1.622, 6.384, 9.768], [3.549, 0.719, 10.53], [3.152, 5.27, 12.473], [8.608, 6.117, 10.767], [2.14, 8.182, 12.833], [3.541, 6.37, 7.063], [8.438, 3.956, 7.394], [7.675, 10.337, 9.58], [2.795, 9.296, 5.74], [7.446, 2.134, 11.816], [5.598, 9.187, 6.32], [8.946, 9.662, 11.786], [0.24, 7.899, 5.874], [10.148, 8.801, 11.048], [6.913, 3.165, 21.372], [0.269, 8.118, 18.99], [1.466, 6.523, 19.31], [8.261, 6.579, 17.847], [6.912, 10.166, 21.373], [3.074, 1.411, 21.869], [8.049, 4.878, 19.776], [0.409, 6.66, 22.964], [6.956, 1.413, 23.33], [9.441, 6.662, 21.571], [9.44, 3.162, 21.573], [6.659, 3.131, 19.282], [1.703, 4.911, 23.341], [0.409, 3.16, 22.965], [2.737, 8.46, 19.642], [3.909, 0.814, 15.658], [8.061, 1.421, 19.612], [6.956, 4.913, 23.328], [5.663, 3.16, 22.959], [5.192, 3.203, 17.697], [8.326, 4.911, 21.857], [1.379, 3.032, 19.322], [4.169, 4.903, 18.199], [6.54, 10.135, 19.267], [-0.737, 1.411, 23.385], [8.008, 3.264, 17.748], [5.566, 8.307, 19.373], [4.516, 1.41, 23.39], [1.874, 5.342, 15.316], [8.042, 8.451, 19.691], [0.409, 10.16, 22.965], [-0.738, 4.912, 23.387], [1.662, 6.664, 21.383], [5.553, 4.861, 19.656], [9.276, 4.83, 18.181], [0.239, 1.407, 19.458], [4.084, 1.503, 18.017], [9.439, 10.16, 21.574], [0.236, 4.821, 19.644], [4.86, 10.176, 17.936], [4.187, 10.161, 21.578], [5.663, 6.66, 22.958], [1.704, 1.414, 23.342], [4.516, 8.41, 23.39], [4.207, 8.19, 17.768], [8.326, 1.411, 21.857], [2.901, 1.593, 19.734], [1.661, 3.165, 21.382], [6.914, 6.665, 21.372], [6.742, 6.629, 19.272], [2.312, 8.932, 16.959], [1.704, 8.413, 23.339], [3.075, 8.41, 21.868], [5.386, 6.422, 17.728], [9.119, 8.563, 17.829], [4.516, 4.91, 23.39], [6.955, 8.412, 23.327], [-0.173, 10.221, 17.741], [1.373, 10.09, 19.081], [9.215, 1.413, 17.844], [-0.738, 8.41, 23.387], [4.187, 3.161, 21.578], [4.778, 8.175, 15.903], [5.663, 10.16, 22.959], [8.327, 8.411, 21.857], [0.055, 3.148, 17.557], [2.195, 0.797, 17.594], [7.785, 10.18, 17.646], [4.188, 6.66, 21.576], [3.074, 4.91, 21.869], [1.661, 10.167, 21.383], [2.84, 4.892, 19.758], [5.538, 1.447, 19.508], [1.882, 8.105, 14.408], [2.362, 10.46, 16.053], [5.904, 10.029, 14.3], [6.051, 8.379, 14.807], [0.743, 3.271, 14.823], [8.212, 5.854, 13.98], [2.593, 3.536, 17.559], [1.027, 0.311, 15.016], [5.977, 2.181, 14.576], [0.483, 5.668, 17.328], [0.131, 1.518, 13.917], [7.791, 2.568, 14.704], [3.072, 6.897, 12.491], [5.75, 3.798, 13.581], [1.282, 7.312, 16.103], [1.244, 4.104, 16.553], [-0.511, 7.998, 16.156], [8.987, 1.718, 15.639], [7.293, 4.307, 14.449], [7.235, 7.227, 14.441]]}, "run_times": ["melt and quench of 2 cells with the learned potential PET-MAD, 64 runs (165 atoms): 2,112 to 6,407 s each on 4 vCPUs (AMD EPYC, Intel Xeon).", "r²SCAN relaxation, 128 runs (165 atoms): 99 to 1,020 s each on 16 vCPUs (AMD EPYC, Intel Xeon).", "HSE06 single point, 3 runs (165 atoms): 383 to 416 s each on 16 vCPUs (AMD EPYC)."]}